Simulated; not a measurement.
{"step": "In• + H₂ → In–H + H", "site": "a dangling bond on In, backed by two As and two O", "place": "1.0 Å into the InAs from interface 1, the upper cation-terminated (001) face of InAs under Al₂O₃", "stack": "Al₂O₃ on In-terminated InAs(001)", "series": ["a molecule that passivates one dangling bond and frees an H atom (at H100, a dangling bond on In, backed by two As and two O) in a stack of Al₂O₃ on In-terminated InAs(001), by the molecule", "the step X• + H₂ → X–H + H (X is the site's own atom), at the dangling bonds in a stack of Al₂O₃ on In-terminated InAs(001)"], "model": "The clean cell has 256 atoms and is 12.2 × 12.2 Å in the plane. It repeats 16 Å of InAs and 13 Å of amorphous Al₂O₃, with no vacuum. The cell is a periodic stack of 16 Å of InAs(001), at its own r²SCAN lattice in the plane, and 13 Å of amorphous Al₂O₃, of about 3.2 g/cm³. The channel's two faces have 34 In–O and 2 In–H bonds. The film has just enough oxygen to close every shell. The learned potentials NEP89 and PET-MAD melted the film and cooled it over about 140 ps, with restraints that kept the faces' chosen bonds, the layers and a small dipole, and kept it from crystallising. It was chosen from several such quenches for a clean gap and a weak field in the channel, in r²SCAN. r²SCAN made and undid 24 defects in it, to let it settle, and relaxed its atoms and its period. A real interface has many local structures, and this is only one model.", "method": "Plane-wave PAW DFT in our DFT code, with waves that fade out about a cutoff of 510 eV and end at 561, the one k-point (¼, ¼, ¼) and 0.01 eV of Gaussian smearing. A model of springs sketched routes for this step, with its possible partners and the sides from which they meet. PET-MAD and another learned potential followed those, and proposed 3 routes. The meta-GGA r²SCAN took a single point at each one's top, and relaxed the ends of each, with all atoms free in a fixed lattice. It ran a climbing-image nudged elastic band of five inner images on 1 of them. That path dipped under an end, so it was run again from the dip. The values in the screened hybrid HSE06, the double range-separated hybrid HISS, the long-range corrected hybrid LC-ωPBE, r²SCAN+rVV10 and the GGA RPBE are single points on r²SCAN's structures. The periodic images of each stage's fitted dipole are removed by this study's own model of layered dielectrics. Every functional's start, top and end were solved with a search for lower electronic states. This is one step at one site of one model, and another mechanism can be lower. The energies have no vibrations, tunnelling or temperature.", "known_errors": "Against 10 measured activation energies of H₂'s reaction with dangling bonds and of the H's loss, with zero-point terms, HSE06 was 0.35 eV off on average (16% of their size). That missed our marks, but beat predicting no change between like cases. The others' mean misses were: HISS 0.36 eV (17%), r²SCAN 0.39 eV (18%). At the Si and Ge of a channel, its barriers counted from H₂ in the gas were on average 0.33 eV too low (21%), and its energies to free an H atom 0.48 eV too high (18%). Some of the measured barriers count from H₂ dissolved in the oxide, which could move that first error by 0.1 eV (6%) either way. Those are all in Si, SiGe, SiC or SiO₂, and no other material's, passivant's or step's energy was checked. In 162 cases drawn at random, a wider search from another seed found a top over 0.1 eV lower in r²SCAN for 11, by up to 1.05 eV (65% of its barrier). In 124 cases, VASP's r²SCAN barrier on the same structures differed by 0.01 eV on average (0.9%).", "notes": ["In r²SCAN the H that is given off ends bonded to As76, and not as a free atom.", "In r²SCAN an atom over 5 Å away moves by over 0.4 Å between the ends, so the energies may include a change in the stack itself.", "The hybrids' values are single points on r²SCAN's path.", "In HSE06, HISS, LC-ωPBE, r²SCAN, r²SCAN+rVV10 and RPBE throughout the step a carrier stays in the stack's own bands, or on atoms further from the site, so the reacting atoms have another charge than the cell's, and the energies have no correction."], "conventions": "The reaction energy is the end's less the start's. Each is this route's own local minimum, with the reactants or the products side by side, and their lowest form can lie well under it. Atoms keep their numbers in the clean stack, but for added ones and the site's own H, which follow those, and z runs across the layers. Each near atom is given in one periodic image, so a bond may cross the cell's edge. An IAO charge is an atom's charge in our DFT code's intrinsic atomic orbitals.", "bonds_in_r²SCAN": {"broken": ["In81–O215", "Al116–O129", "Al134–O172", "Al136–O189", "O137–Al200", "O180–Al240", "H257–H258"], "formed": ["As76–H258", "In84–O167", "In88–H257", "O98–Al214", "O129–Al232", "Al179–O189"]}, "barrier_eV": {"HSE06": 1.81, "HISS": 1.7, "LC-ωPBE": 1.54, "r²SCAN": 1.81, "r²SCAN+rVV10": 1.85, "RPBE": 2.15}, "reverse_barrier_eV": {"HSE06": 0.82, "HISS": 1.0, "LC-ωPBE": 1.38, "r²SCAN": 0.75, "r²SCAN+rVV10": 0.73, "RPBE": 0.55}, "reaction_energy_eV": {"HSE06": 0.99, "HISS": 0.7, "LC-ωPBE": 0.16, "r²SCAN": 1.06, "r²SCAN+rVV10": 1.12, "RPBE": 1.6}, "agreement_of_the_functionals": {"spread_of_the_barrier": "0.61 eV, or 34% of HSE06's barrier", "all_give_the_reaction_energy_one_sign": true}, "paths": {"r²SCAN": {"distance_along_it_angstrom": [0.0, 1.11, 2.19, 3.19, 4.2, 5.42, 6.49], "uncorrected_energy_eV": [0.0, 0.12, 0.33, 0.59, 1.81, 1.21, 1.06], "lengths_angstrom": {"As76–H258": [2.96, 2.87, 2.78, 2.36, 1.68, 1.52, 1.51], "In81–O215": [2.36, 2.52, 2.93, 3.14, 3.21, 3.19, 3.19], "In84–O167": [3.31, 3.25, 3.09, 2.64, 2.43, 2.38, 2.32], "In88–H257": [2.79, 2.76, 2.69, 2.5, 1.98, 1.77, 1.8], "O98–Al214": [2.7, 2.62, 2.46, 2.29, 2.28, 2.28, 2.21], "Al116–O129": [1.98, 2.03, 2.69, 2.77, 2.78, 2.79, 2.79], "O129–Al232": [2.87, 2.78, 2.22, 2.19, 2.18, 2.18, 2.19], "Al134–O172": [2.05, 2.27, 2.52, 2.64, 2.66, 2.66, 2.66], "Al136–O189": [2.11, 2.5, 2.72, 2.78, 2.8, 2.8, 2.85], "O137–Al200": [2.04, 2.1, 2.17, 2.35, 2.4, 2.51, 2.81], "Al179–O189": [2.75, 2.44, 2.03, 2.0, 1.99, 2.0, 1.99], "O180–Al240": [2.19, 2.63, 2.65, 2.71, 2.74, 2.76, 2.83], "H257–H258": [0.75, 0.75, 0.75, 0.76, 1.37, 2.72, 3.45]}}}, "hydrogen's_vibrations_in_r²SCAN": {"moving_atoms_with_all_others_held": ["H257", "H258"], "harmonic_modes_per_cm": {"start": [287, 360, 398, 555, 596, 4265], "top": ["1100i", 600, 795, 861, 909, 1313], "end": [505, 521, 726, 901, 1595, 2139]}, "zero_point_energy_to_add_eV": {"barrier": {"H": -0.123, "D": -0.087}, "reverse_barrier": {"H": -0.118, "D": -0.084}, "reaction_energy": {"H": -0.005, "D": -0.003}}}, "rates": {"about": "Estimates as (kT/h) exp(−barrier/kT), with any zero-point term above, and with no entropy or tunnelling. They are for atoms that already lie as at that end, so the supply of a reactant isn't in them. A barrier under 0.15 eV has none, nor has a path with no top between its ends, or an end that is held or that lies over a dip. The isotope ratio is from the harmonic partition functions of the modes above. An error of 0.1 eV is a factor of 18 at 125 °C, and of 6 at 400 °C.", "forward at 125 °C": {"log10_per_second": {"HSE06": -8.4, "HISS": -7.0, "LC-ωPBE": -5.0, "r²SCAN": -8.4, "r²SCAN+rVV10": -8.9, "RPBE": -12.7}, "spread_in_decades": 7.7, "rate_over_that_with_D_for_every_moving_H": 4.6}, "forward at 400 °C": {"log10_per_second": {"HSE06": 0.5, "HISS": 1.3, "LC-ωPBE": 2.5, "r²SCAN": 0.5, "r²SCAN+rVV10": 0.2, "RPBE": -2.0}, "spread_in_decades": 4.5, "rate_over_that_with_D_for_every_moving_H": 2.9}, "reverse at 125 °C": {"log10_per_second": {"HSE06": 4.0, "HISS": 1.8, "LC-ωPBE": -3.1, "r²SCAN": 4.9, "r²SCAN+rVV10": 5.2, "RPBE": 7.5}, "spread_in_decades": 10.6, "rate_over_that_with_D_for_every_moving_H": 3.0}, "reverse at 400 °C": {"log10_per_second": {"HSE06": 7.9, "HISS": 6.5, "LC-ωPBE": 3.7, "r²SCAN": 8.4, "r²SCAN+rVV10": 8.6, "RPBE": 9.9}, "spread_in_decades": 6.2, "rate_over_that_with_D_for_every_moving_H": 2.0}}, "electrons_in_HSE06": {"gap of InAs, eV": 0.25, "start": {"iao_charges": {"H257": -0.02, "H258": 0.05, "In88": 0.76}, "hirshfeld_spins": {"In1": 0.02, "In19": 0.02, "In87": 0.02, "As62": 0.02}}, "top": {"iao_charges": {"H257": -0.2, "H258": 0.06, "In88": 0.62}, "hirshfeld_spins": {"In87": 0.06, "In81": 0.03, "In72": 0.03, "In65": 0.02}}, "end": {"iao_charges": {"H257": -0.2, "H258": -0.01, "In88": 0.62}, "hirshfeld_spins": {"In87": 0.14, "In72": 0.05, "As77": 0.04, "O90": 0.04}}}, "ends_in_r²SCAN": {"start": [{"atom": "H257", "bonds_angstrom": {"H258": 0.747}}, {"atom": "H258", "bonds_angstrom": {"H257": 0.747}}, {"atom": "In88", "bonds_angstrom": {"O91": 2.145, "O227": 2.304, "As79": 2.573, "As80": 2.658}, "bond_angles_degrees": [80.7, 88.1, 89.5, 120.2, 139.0, 143.2]}], "end": [{"atom": "H257", "bonds_angstrom": {"In88": 1.8}}, {"atom": "H258", "bonds_angstrom": {"As76": 1.512}}, {"atom": "In88", "bonds_angstrom": {"H257": 1.8, "O91": 2.231, "O227": 2.451, "As79": 2.587, "As80": 2.62}}]}, "near_atoms_in_r²SCAN_angstrom": {"start": {"H258": [1.07, 0.32, 0.24], "H257": [1.49, 0.03, -0.31], "As76": [-1.83, -0.01, -0.22], "O99": [0.44, 0.38, 2.21], "In87": [-0.11, -1.68, 1.69], "In71": [-0.4, 1.52, -1.88], "Al185": [-1.06, 1.22, 2.67], "As77": [1.25, -2.92, -0.28], "In88": [3.06, 2.09, 0.71], "As79": [1.16, 3.27, -0.56], "O167": [-2.09, -0.05, 3.21], "In72": [2.85, -1.44, -1.88], "As63": [1.27, 0.09, -3.4], "In84": [-3.33, 1.94, 0.88], "Al200": [1.5, 1.17, 3.41], "O90": [-2.06, -2.58, 2.12], "In68": [-3.29, -1.38, -1.92], "O227": [2.09, 2.73, 2.7], "O228": [1.63, -2.15, 2.98], "O126": [3.2, 0.51, 3.08], "As80": [4.45, 0.15, -0.45], "O137": [-0.23, 2.06, 4.03], "Al247": [3.21, -1.28, 3.03], "O91": [4.83, 2.6, 1.82], "Al151": [4.46, 1.8, 3.34], "Al134": [2.17, -3.47, 4.16], "Al188": [2.52, 3.72, 4.09], "O98": [3.17, -4.43, 3.07], "O172": [3.27, -1.86, 4.77], "Al214": [1.05, -6.06, 3.48], "In81": [5.73, 4.53, 1.47], "O180": [3.1, -4.28, 5.59], "Al240": [4.6, -2.68, 5.75], "Al136": [4.13, -5.44, 4.26], "O215": [5.4, -6.09, 3.18], "O189": [5.48, -4.1, 5.17], "Al179": [3.72, -5.29, 6.91], "Al116": [-5.69, -4.73, 6.49], "Al232": [4.05, -2.22, 9.0], "O129": [5.07, -4.63, 7.83]}, "top, those over 0.1 Å from the start": {"H258": [0.0, 0.0, 0.0], "H257": [1.3, 0.31, 0.29], "As76": [-1.59, 0.16, -0.53], "O99": [0.29, 0.13, 2.49], "In87": [-0.02, -1.9, 1.89], "In71": [-0.22, 1.75, -2.13], "In88": [2.74, 1.63, 0.59], "As79": [1.25, 3.35, -0.64], "O167": [-2.41, 0.2, 2.76], "As63": [1.35, 0.08, -3.47], "In84": [-3.25, 1.69, 1.04], "Al200": [1.58, 0.9, 3.41], "In68": [-3.08, -1.46, -2.02], "O227": [2.01, 2.48, 2.72], "O228": [1.75, -2.2, 3.17], "O126": [3.26, 0.34, 3.03], "As80": [4.52, 0.05, -0.52], "O137": [-0.38, 2.1, 4.11], "Al247": [3.38, -1.43, 3.15], "O91": [4.7, 2.43, 1.7], "Al134": [2.0, -3.69, 4.1], "Al188": [2.43, 3.56, 4.04], "O98": [2.78, -4.74, 2.94], "O172": [3.53, -1.67, 4.9], "Al214": [0.99, -6.11, 3.31], "In81": [5.79, 4.16, 1.22], "O180": [2.94, -4.42, 5.4], "Al240": [4.75, -2.44, 5.94], "Al136": [3.77, -5.68, 4.23], "O215": [5.25, -5.7, 3.32], "O189": [5.27, -4.06, 5.94], "Al179": [3.84, -5.07, 6.88], "Al116": [-5.44, -4.63, 6.53], "Al232": [4.17, -2.45, 9.05], "O129": [4.73, -4.46, 8.41]}, "end, those over 0.1 Å from the start": {"H258": [-1.08, -0.74, 0.1], "H257": [2.0, 0.3, 1.22], "As76": [-1.97, 0.18, -0.71], "O99": [0.17, 0.06, 2.51], "In87": [-0.07, -2.02, 2.1], "In71": [-0.18, 1.6, -2.07], "In88": [2.99, 1.69, 0.63], "As79": [1.28, 3.21, -0.57], "O167": [-2.49, 0.25, 2.66], "As63": [1.36, 0.01, -3.49], "In84": [-3.33, 1.73, 1.07], "Al200": [1.7, 0.71, 3.13], "O90": [-2.21, -2.5, 2.16], "In68": [-3.32, -1.54, -2.16], "O227": [2.07, 2.42, 2.78], "O228": [1.83, -2.17, 3.21], "O126": [3.47, 0.29, 3.17], "As80": [4.6, 0.04, -0.63], "O137": [-0.51, 2.16, 4.1], "Al247": [3.51, -1.48, 3.19], "O91": [4.76, 2.43, 1.77], "Al134": [2.04, -3.69, 4.1], "Al188": [2.43, 3.54, 4.06], "O98": [2.76, -4.76, 2.93], "O172": [3.61, -1.71, 4.93], "Al214": [1.02, -6.1, 3.27], "In81": [5.78, 4.2, 1.22], "O180": [2.95, -4.45, 5.4], "Al240": [4.82, -2.41, 6.01], "Al136": [3.76, -5.71, 4.24], "O215": [5.24, -5.68, 3.33], "O189": [5.29, -4.04, 5.97], "Al179": [3.85, -5.06, 6.89], "Al116": [-5.42, -4.62, 6.54], "Al232": [4.18, -2.43, 9.07], "O129": [4.74, -4.45, 8.43]}}, "run_times": ["r²SCAN relaxation in our DFT code (256 atoms): 126 s on 16 vCPUs (AMD EPYC).", "r²SCAN single point with a search for lower states in our DFT code (256 atoms): 169 s on 32 vCPUs (Intel Xeon).", "sketches of the reaction's routes from a model of springs: 3 s on 2 vCPUs (AMD EPYC).", "searches for saddles and their ends with a learned potential, and not DFT (257 atoms): 9 s on one shared H100.", "r²SCAN single point in our DFT code, 3 runs (257 atoms): 161 to 620 s each on 16 vCPUs (Intel Xeon).", "r²SCAN relaxation of a reaction's end in our DFT code, 7 runs (257 atoms): 444 to 2,500 s each on 16 vCPUs (AMD EPYC, AMD EPYC 9755, Intel Xeon, Intel Xeon 6975P-C).", "search of the reaction's routes with the learned potential PET-MAD (257 atoms): 1,417 s on 16 vCPUs (AMD EPYC).", "r²SCAN elastic band in our DFT code, 2 runs (257 atoms): 113 to 209 s each on one H100.", "r²SCAN relaxation of a reaction's end in our DFT code, 2 runs (255 to 257 atoms): 20 to 22 s each on one H100.", "r²SCAN single point with a search for lower states in our DFT code, 4 runs (255 to 257 atoms): 17 to 18 s each on one H100.", "HSE06 single point with a search for lower states in our DFT code, 5 runs (255 to 257 atoms): 48 to 56 s each on one H100.", "HISS single point with a search for lower states in our DFT code, 5 runs (255 to 257 atoms): 63 to 67 s each on one H100.", "RPBE single point with a search for lower states in our DFT code, 5 runs (255 to 257 atoms): 12 to 18 s each on one H100.", "r²SCAN+rVV10 single point with a search for lower states in our DFT code, 5 runs (255 to 257 atoms): 14 to 18 s each on one H100.", "LC-ωPBE single point with a search for lower states in our DFT code, 5 runs (255 to 257 atoms): 100 to 197 s each on one H100.", "r²SCAN displacements of hydrogen in our DFT code, 3 runs (257 atoms): 1,327 to 1,676 s each on 16 vCPUs (Intel Xeon, Intel Xeon 6975P-C)."]}